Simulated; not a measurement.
{"formula": "Ca2PdIn8", "space_group": "P4/mmm", "property": "orbital make-up of the electronic states", "method": {"name": "r²SCAN, with Löwdin's projections of the states", "program": "our DFT code", "known_error": "In our tests on 61 crystals, our DFT code and VASP agreed within 0.05 eV on a centre and 1 point on a share nine times in ten, but another choice of orbitals often changes a share by 10 to 60% of itself, and typically moves a centre by 0.1 eV, or by 0.3 for an early metal's d and 0.7 for a metal's p."}, "notes": ["Our DFT code projects the states on free atoms' orbitals, made orthogonal by Löwdin's method, and our own script averages over energy, so counts and shares are approximate.", "A shell's centre is the mean energy of the middle 80% of its filled states, over all its element's atoms, and its marks are the means around their 10% and 90% points. Its count includes its share of the bonds, so a formally empty shell has one too.", "Energies are from the Fermi level, and states are counted down to −12 eV, or −17 for In 5s and In 5p. A shell may have gaps between its marks, so its centre is a mean and needn't be a level. Weight in a distant band can pull a mark far out, and the centre too.", "Densities of states are of both spins, and are converged to about 5%, except beside narrow peaks and in dips. Those at the Fermi level are averaged over about 0.1 eV, so beside a steep edge they take in its tail.", "The rest of the states lies in shells that aren't named, such as most elements' outer s, or in no orbital, as between the atoms. Most metals' empty p shells aren't projected on, so their neighbours' counts and shares take in part of that weight.", "The empty d shell of Ca is projected on for the shares, and not for the counts.", "The d shell of Ca is wide enough to take in part of the neighbours' states, so its weight at the Fermi level can be too high.", "These states are calculated without spin–orbit coupling, which would split In 5p."], "structure": {"cell": {"a": 4.704, "c": 12.14}, "sites": [["Ca", "2g", 0, 0, 0.3092], ["Pd", "1a", 0, 0, 0], ["In", "2e", 0, 0.5, 0.5], ["In", "2h", 0.5, 0.5, 0.3033], ["In", "4i", 0, 0.5, 0.1247]], "relaxed_in": "r²SCAN", "starting_structure": "a calculated one from the Alexandria database"}, "values": {"filled_shells": {"Pd 4d": {"electrons_per_atom": 9.3, "centre_eV": -3.61, "lower_mark_eV": -4.9, "upper_mark_eV": -2.3}, "In 5s": {"electrons_per_atom": 1.2, "centre_eV": -5.35, "lower_mark_eV": -8.3, "upper_mark_eV": -1.6}, "In 5p": {"electrons_per_atom": 2.1, "centre_eV": -2.97, "lower_mark_eV": -7.0, "upper_mark_eV": -0.6}}, "states_at_the_fermi_level_per_eV_per_atom": 0.39, "mean_states_per_eV_per_atom_in_ranges_from_the_fermi_level": {"−1.5 to 0 eV": 0.42, "−0.3 to 0 eV": 0.38, "0 to 0.3 eV": 0.41, "0 to 1.5 eV": 0.42}, "shares_at_the_fermi_level_percent": {"In 5p": 59, "Ca 3d": 17, "In 5s": 16, "Pd 4d": 4, "the rest": 4}, "states_at_the_fermi_level_per_eV_per_atom_of_its_element": {"Ca 3d": 0.37, "Pd 4d": 0.18, "In 5s": 0.088, "In 5p": 0.32}}, "ground_state": {"method": "r²SCAN", "program": "our DFT code", "energy_above_hull_meV_per_atom": 19, "magnetic_order": "none"}, "notes_on_the_results": {"notes": ["Within 1.5 eV of the Fermi level the density of states, per eV and atom and averaged over about 0.1 eV, is highest (0.53) at +1.25 eV. Within 1.5 eV of the Fermi level it is lowest (0.34) at −0.35 eV."]}, "run_times": {"this_property": ["Our DFT code, r²SCAN single point with density of states, 2 runs (11 atoms, 192 k-points, 1,176-point k-mesh for the density of states): 23 s each on 16 vCPUs (AMD EPYC).", "Of these, the runs added for the analysis of the shells (methods run: r²SCAN) used 6.1 vCPU-minutes.", "Of these, the runs added for the analysis of the Fermi level (methods run: r²SCAN) used 6.1 vCPU-minutes.", "A calculation may also rest on runs that weren't added for it."]}}